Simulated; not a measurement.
{"formula": "YCuW2O8", "space_group": "P-1", "property": "point defect", "of": {"defect": "N on O's site", "site": ["O", "2i", 0.457, 0.2958, 0.5242]}, "method": {"name": "HSE06 supercell at one k-point, with the atoms held where r²SCAN left them after a search in PBEsol, and corrected for its size", "program": "VASP 6.6.1, with our DFT code for the band gap and the permittivities, and pydefect 0.10.1 for the correction", "known_error": "Only two deep acceptors' levels were checked, which were 0.06 and 0.13 eV deeper than measured; it binds localised holes less deeply than our study in r²SCAN, by up to 2 eV in the widest gaps."}, "notes": ["Only the nearest neighbours are listed, so longer bonds may be left out.", "The remaining notes are on the crystal's structure and ground state.", "A real form can lie above another if it is made at high pressure or temperature. DFT can also misrank two forms, as r²SCAN puts rutile above anatase, and hcp Co above bcc.", "r²SCAN binds monovalent Cu in oxides too weakly against divalent Cu and the metal, by about 0.1 eV for each Cu atom in our test against measurement. So it makes Cu₂O unstable against CuO and Cu, though the real one is stable.", "r²SCAN puts Cu's and Ag's filled d levels too high, so such a compound's gap is typically 0.8 to 1.5 eV too narrow, and can close."], "caution": "Some of these results are doubtful; see the notes after them.", "values": {"host_band_gap_eV": 2.36, "stable_charges": [0, -1], "further_charges_may_be_stable": true, "transition_levels": [{"charges": "0/-1", "above_valence_band_eV": 0.54, "below_conduction_band_eV": 1.82}]}, "structure": {"cell": {"a": 4.999, "b": 6.013, "c": 6.038, "alpha": 109.62, "beta": 91.91, "gamma": 113.13}, "sites": [["Y", "1a", 0, 0, 0], ["Cu", "1f", 0.5, 0, 0.5], ["W", "2i", 0.2439, 0.4799, 0.6714], ["O", "2i", 0.007, 0.255, 0.7868], ["O", "2i", 0.0323, 0.6935, 0.6685], ["O", "2i", 0.457, 0.2958, 0.5242], ["O", "2i", 0.4906, 0.2662, 0.0717]], "relaxed_in": "r²SCAN", "starting_structure": "a calculated one from the Materials Project"}, "ground_state": {"method": "r²SCAN", "program": "our DFT code", "energy_above_hull_meV_per_atom": 21, "magnetic_order": "none"}, "notes_on_the_results": {"notes": ["Charges from +1 to −1 were calculated, in a supercell of 72 atoms whose images lie 10.0 Å apart. There, at one mean-value k-point, away from Γ, VASP relaxed eleven defect structures with PBEsol, and then, with r²SCAN, the best at each charge that the defect held. A relaxation stops, often at its first step in the second functional, once it is predicted to gain under 4 meV more in the first or 8 meV in the second, and that gain is counted. One that runs out of steps may have up to 50 meV left. The size correction (after Kumagai and Oba) uses a static permittivity of 12 to 23 by axis. Of three sites it is on the one that is lowest at a charge of −1, by 0.09 and 0.43 eV in PBEsol. Its other charges were started only there, and on another site its levels may differ. Of the four sites that O has, only three were calculated.", "VASP then ran HSE06 on two of the defect's structures and on the perfect cell, with the atoms held. Those are the states that were stable in r²SCAN or might become so, and the hybrid hasn't tested any other charge. The valence-band top is the perfect cell's highest level, moved by r²SCAN's step from its k-point to the true top, and the gap of 2.4 eV is HSE06's by our DFT code. These values leave out spin–orbit coupling, which narrows the ground state's gap by 0.03 eV.", "As the Fermi level rises through the gap, the defect's charge goes from 0 to −1. (0/−1) lies 0.54 eV above the valence-band top and 1.82 eV below the conduction-band bottom. No positive state was found to be stable in the gap (but no starting structure put a second hole into the first one's distortion).", "Counting from the valence-band top, the study from r²SCAN's energies, in the same gap, has (0/−1) at 0.58 eV. That study's energy at a charge of 0 isn't plain r²SCAN's, whose self-interaction tends to spread a carrier. The trapped hole's energy is taken from its orbital, as calculated in the same structure without that carrier.", "At a charge of −1, it has 1 Cu at 1.81 Å and 2 W at 1.85 to 2.13 Å, where O had 1 Cu at 1.83 Å and 2 W at 1.87 to 2.25 Å. At a charge of 0, with one unpaired electron and 72% of the atoms' spin on one Cu, it has 1 Cu at 1.81 Å and 2 W at 1.83 to 2.13 Å, where O had 1 Cu at 1.83 Å and 2 W at 1.87 to 2.25 Å.", "At a charge of 0, HSE06 leaves a force of 1.3 eV/Å, net of any in the perfect cell, on an atom, so that state might gain up to some tenths of an eV by relaxing. With self-interaction taken out, the study in r²SCAN traps a hole 0.58 eV from the valence-band top, at a charge of 0. Methods can differ by half an eV or more on such a carrier, even on one structure.", "The remaining notes are on the crystal's structure and ground state.", "Another structure of this formula, a measured one (COD 2002699) in space group P2/c, lies 6 meV per atom below the crystal."]}, "run_times": {"this_property": ["Our DFT code, r²SCAN single point (12 atoms, 64 k-points): 11 s on 4 vCPUs (Intel Xeon).", "Our DFT code, HSE06 single point with band energies (12 atoms, 120 k-points, bands at 4 k-points): 2.4 min on 16 vCPUs (Intel Xeon).", "Our DFT code, r²SCAN single point with band energies (12 atoms, 150 k-points, bands at 4 k-points): 19 s on 4 vCPUs (Intel Xeon).", "Our DFT code, r²SCAN DFPT Γ-point phonons, permittivity and Born charges with their ground state (12 atoms, 120 k-points, further k-points of its own for the field's response): 53 s on 16 vCPUs (AMD EPYC).", "pydefect, finite-size charge corrections, 15 runs: 1 to 4 s each on 4 vCPUs, summing to 36 s.", "Its runs, timed or not, include those on the perfect crystal, and the semilocal search for the defect's structures."]}}